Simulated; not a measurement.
{"formula": "TiMoTe3F", "space_group": "P3m1", "property": "band gap and magnetic moments under pressure", "method": {"name": "r²SCAN+rVV10, from cells of slightly less and more volume with the shape and atoms relaxed, at 0 K", "program": "dft", "known_error": "In our tests of r²SCAN on nine mostly stiff crystals without moments, the gap's dE/d ln V was on average 1.0 eV from the measured one and its dE/dP 7 meV per GPa, though a soft crystal's error per GPa can be many times that, and those tests say nothing of a magnet's slopes."}, "notes": ["Its molecules, chains or layers are only weakly bound to one another, so the modulus, and any slope per GPa, is rough.", "The slopes leave out spin–orbit coupling, which can change them.", "The remaining notes are on the crystal's structure and ground state.", "Without a U, the gap in r²SCAN+rVV10 of a compound with moments on an open d shell can be several times too narrow.", "With spin–orbit coupling a gap in r²SCAN+rVV10 is usually too narrow, so it needn't be nearer the real one than the gap without.", "r²SCAN+rVV10 can choose the wrong magnetic order, or give one to a crystal that really has none."], "caution": "Some of these results are doubtful; see the notes after them.", "values": {"gap_slope_with_pressure_meV_per_GPa": -26.1, "gap_slope_with_log_volume_eV": 0.91, "least_direct_gap_slope_with_log_volume_eV": -0.88, "log_moment_slope_with_log_volume": 0.27, "hydrostatic_bulk_modulus_GPa": 35.0}, "structure": {"cell": {"a": 3.475, "c": 12.886}, "sites": [["Ti", "1a", 0, 0, 0], ["Mo", "1b", "1/3", "2/3", 0.4371], ["Te", "1a", 0, 0, 0.2966], ["Te", "1a", 0, 0, 0.5787], ["Te", "1b", "1/3", "2/3", 0.8548], ["F", "1b", "1/3", "2/3", 0.0824]], "relaxed_in": "r²SCAN+rVV10", "starting_structure": "a calculated one, made by putting other elements into a structure from the Materials Project or the Crystallography Open Database and relaxing it with the learned potential PET-OMat"}, "ground_state": {"method": "r²SCAN+rVV10", "program": "dft", "energy_above_hull_meV_per_atom": 229, "band_gap_eV": 0.43, "band_gap_with_spin_orbit_eV": 0.31, "magnetic_order": "ferromagnetic", "kind_of_order_is_decided_in_this_method": false}, "notes_on_the_results": {"notes": ["With 2% less and more volume (steps of 0.02 in ln V), and the shape and atoms relaxed, in the same magnetic order, the pressure changes by +0.78 and −0.62 GPa, which is a bulk modulus of 35.0 GPa. Each 1% of volume changes a by 0.14% and c by 0.72%.", "The r²SCAN+rVV10 gap changes by −17 meV when squeezed and by +20 meV when stretched, so dE/d ln V is 0.91 eV and dE/dP is −26.1 meV per GPa.", "The least direct gap changes by +18 meV when squeezed and by −17 meV when stretched, so its dE/d ln V is −0.88 eV and its dE/dP is 25.2 meV per GPa.", "The integral of the spin density's size, which is 0.23 μB per atom, changes by −0.57% when squeezed and by +0.52% when stretched, so d ln m/d ln V is 0.27. The net moment doesn't change.", "A slope of under 1 eV in the volume is within the method's error, so even its sign is unsure.", "The remaining notes are on the crystal's structure and ground state.", "The crystal's relaxation moved far from the starting structure.", "The magnetic order is undecided, since the lowest states are too close to rank with confidence."]}, "run_times": {"this_property": ["r²SCAN+rVV10 relaxation in a fixed cell, 5 runs (6 atoms, 324 k-points, spin-polarised): from 10 s (1 step) to 44 s (3 steps) on 16 vCPUs, summing to 1.9 min.", "r²SCAN+rVV10 single point with band energies, 3 runs (6 atoms, 324 k-points, bands at 53 k-points, spin-polarised): 11 to 16 s each on 16 vCPUs (AMD EPYC), summing to 41 s.", "Together these used 41 vCPU-minutes."]}}